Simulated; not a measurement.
{"formula": "CaZr(SO4)3", "space_group": "R3c", "property": "point defect", "of": {"defect": "interstitial Ca"}, "method": {"name": "HSE06 supercell at one k-point, with the atoms held where r²SCAN left them after a search in PBEsol, and corrected for its size", "program": "VASP 6.6.1, with our DFT code for the band gap and the permittivities, and pydefect 0.10.1 for the correction"}, "notes": ["Charges from +2 to 0 were calculated, in a supercell of 102 atoms whose images lie 9.4 Å apart. There, at one mean-value k-point, away from Γ, VASP relaxed seven defect structures with PBEsol, and then, with r²SCAN, the best at each charge that the defect held. A relaxation stops, often at its first step in the second functional, once it is predicted to gain under 4 meV more in the first or 8 meV in the second, and that gain is counted. One that runs out of steps may have up to 50 meV left. The size correction (after Kumagai and Oba) uses a static permittivity of 7.2 to 7.4 by axis.", "Only its likeliest places were calculated, so a lower one may have been missed.", "The remaining notes are on the crystal's structure and ground state.", "The gap in r²SCAN is typically 20 to 30% too narrow, by our tests."], "caution": "Some of these results are doubtful; see the notes after them.", "structure": {"cell": {"a": 8.993, "c": 23.618}, "sites": [["Ca", "6a", 0, 0, -0.0044], ["Zr", "6a", 0, 0, 0.2075], ["S", "18b", 0.0682, 0.3731, 0.2728], ["O", "18b", 0.0283, 0.2073, 0.5582], ["O", "18b", 0.0747, 0.2132, 0.2585], ["O", "18b", 0.0958, 0.4373, 0.6237], ["O", "18b", 0.1906, 0.4527, 0.3218]], "relaxed_in": "r²SCAN", "starting_structure": "a calculated one from the Materials Project"}, "values": {"stable_charges": null, "transition_levels": null}, "ground_state": {"method": "r²SCAN", "program": "our DFT code", "energy_above_hull_meV_per_atom": 2, "magnetic_order": "none"}, "notes_on_the_results": {"notes": ["VASP then ran HSE06 on three of the defect's structures and on the perfect cell, with the atoms held. Those are the states that were stable in r²SCAN or might become so, and the hybrid hasn't tested any other charge. The valence-band top is the perfect cell's highest level, moved by r²SCAN's step from its k-point to the true top, and the gap of 5.9 eV is HSE06's by our DFT code.", "Its levels in HSE06 aren't settled, since not every run finished soundly.", "Counting from the valence-band top, the study from r²SCAN's energies, in the same gap, has (+2/+1) at 4.38 eV; (+1/0) at 5.84 eV.", "These further numbers aren't settled. By HSE06's own states, at +2 and +1, (+2/+1) lies 1.64 eV below the conduction-band bottom."], "on_the_method": {"known_error": "This sort of defect wasn't checked systematically, but donors' levels deeper than 0.1 eV were 0.3 eV from measured ones on average, and anion vacancies' 0.5 eV."}}, "run_times": {"this_property": ["Our DFT code, r²SCAN single point (34 atoms, 16 k-points): 9 s on 4 vCPUs (AMD EPYC).", "Our DFT code, HSE06 single point (34 atoms, 16 k-points): 2.1 min on 16 vCPUs (Intel Xeon).", "Our DFT code, r²SCAN single point with band energies (34 atoms, 50 k-points, bands at 4 k-points): 22 s on 16 vCPUs (Intel Xeon).", "Our DFT code, r²SCAN DFPT Γ-point phonons, permittivity and Born charges with their ground state (34 atoms, 16 k-points, further k-points of its own for the field's response): 83 s on 16 vCPUs (AMD EPYC).", "pydefect, finite-size charge corrections, 9 runs: 2 to 4 s each on 4 vCPUs (AMD EPYC), summing to 21 s.", "Its runs, timed or not, include those on the perfect crystal, and the semilocal search for the defect's structures."]}}